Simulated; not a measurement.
{"formula": "Hf2VFe3", "space_group": "R-3m", "property": "magnetic moments under pressure", "method": {"name": "r²SCAN, from cells of slightly less and more volume with the shape and atoms relaxed, at 0 K", "program": "dft", "known_error": "In our tests of r²SCAN on three strongly magnetic metals, the net moment's fall with pressure was within 12% of the measured one in two of them, but three times too small in YFe₂, and in 29 crystals whose d ln m/d ln V was 1 or more, another meta-GGA found no magnetic order in half, and typically differed by a factor of two in the rest."}, "notes": ["The values leave out spin–orbit coupling.", "The remaining notes are on the crystal's structure and ground state.", "r²SCAN puts the magnetic metals Cr, Fe and Co too low in energy beside many of their compounds, so one that has been made can seem unstable, most of all where that element is among its competing phases.", "r²SCAN can give a metal moments that are too large, or that the real one lacks, and can choose the wrong order."], "values": {"log_moment_slope_with_log_volume": 2.01, "hydrostatic_bulk_modulus_GPa": 135}, "structure": {"cell": {"a": 5.034, "c": 12.189}, "sites": [["Hf", "6c", 0, 0, 0.375], ["V", "3a", 0, 0, 0], ["Fe", "9d", 0.5, 0, 0.5]], "relaxed_in": "r²SCAN", "starting_structure": "a calculated one from the Alexandria database"}, "ground_state": {"method": "r²SCAN", "program": "dft", "energy_above_hull_meV_per_atom": 10, "magnetic_order": "ferrimagnetic"}, "notes_on_the_results": {"notes": ["With 2% less and more volume (steps of 0.02 in ln V), and the shape and atoms relaxed, in the same magnetic order, the pressure changes by +2.84 and −2.56 GPa, which is a bulk modulus of 135 GPa. Each 1% of volume changes a by 0.32% and c by 0.36%.", "The integral of the spin density's size, which is 1.66 μB per atom, changes by −4.04% when squeezed and by +4.02% when stretched, so d ln m/d ln V is 2.01. The net moment changes by −0.076 and +0.083 μB per formula unit."]}, "run_times": {"this_property": ["r²SCAN relaxation in a fixed cell, 5 runs (6 atoms, 1,024 k-points, spin-polarised): from 12 s (2 steps) to 31 s (3 steps) on 16 vCPUs (AMD EPYC), summing to 91 s."]}}